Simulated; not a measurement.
{"formula": "GdMn2Ge2", "space_group": "I4/mmm", "property": "altermagnetism and spin splitting", "method": {"name": "r²SCAN", "program": "dft", "known_error": "Its classing of a given order agreed with a second analysis for all 137 antiferromagnets in our tests, so it is as sure as the calculated order and structure."}, "notes": ["In the calculated order, Mn spins are opposed in all of the Mn–Mn pairs at 2.88 Å and in none at 4.07 Å. In the calculated order, Gd spins are parallel out to 5.76 Å, and opposed in all of the Gd–Gd pairs at 6.23 Å and in none at 8.15 Å. The real crystal's pattern can be another.", "The remaining notes are on the crystal's structure and ground state.", "r²SCAN can give a metal moments that are too large, or that the real one lacks, and can choose the wrong order.", "r²SCAN's large moments on Mn made several metals' volumes over 5% too large in our tests."], "caution": "The crystal's structure or ground state is in some doubt; see the notes after the results.", "structure": {"cell": {"a": 4.073, "c": 11.059}, "sites": [["Gd", "2a", 0, 0, 0], ["Mn", "4d", 0, 0.5, 0.25], ["Ge", "4e", 0, 0, 0.3839]], "relaxed_in": "r²SCAN", "starting_structure": "a calculated one from the Materials Project"}, "values": {"is_altermagnet": false, "largest_spin_moment_within_a_sphere_μB": 7.16}, "measured": ["Measured: ordered moment 7 μB (polycrystal, for Gd, 5 K, hot-neutron powder diffraction)."], "ground_state": {"method": "r²SCAN", "program": "dft", "energy_above_hull_meV_per_atom": 0, "magnetic_order": "antiferromagnetic", "kind_of_order_is_decided_in_this_method": false}, "notes_on_the_results": {"notes": ["It isn't an altermagnet, since a translation takes one spin's atoms to the other's, which makes the two spins' bands the same at every k-point. None of the orders that were searched is one.", "The remaining notes are on the crystal's structure and ground state.", "The magnetic order is undecided, since the lowest states are too close to rank with confidence.", "In its magnetic order, a distortion strains the crystal by up to 0.3%, which is averaged out in the structure that is given."]}}